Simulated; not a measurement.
{"formula": "Zr3RhGa3Ge2", "space_group": "P-62m", "property": "relaxed structure and formation energy", "method": {"name": "r²SCAN", "program": "dft", "known_error": "On alloys and other crystals with few anions or none in our tests, it missed measured formation enthalpies by 0.05 eV per atom and volumes by 1.5% on average. Its competing phases and elements may have used any of our builds. Put on one zero, their energies agreed within 0.13 meV per atom in nine of ten, but about one magnetic run in fifty ended in another state."}, "notes": ["A learned potential took the relaxation's first steps, and DFT finished it. No distortion of lower symmetry was looked for, except any that an order of spins or orbitals brings, so the crystal may be unstable against one.", "The hull is built from a list of measured and predicted phases of these elements, in the same method. Most of those were relaxed by a learned potential and then loosely by DFT, which in a few left the potential's cell as it was.", "In our tests the cohesive energies of 22 transition metals missed by 0.4 eV per atom on average, and a compound carries its elements' errors in proportion.", "The states at the Fermi level are averaged over about 0.1 eV.", "Our list of phases has no other structure of this formula, so none was compared."], "caution": "Some of these results are doubtful; see the notes after them.", "values": {"formation_energy_eV_per_atom": -0.683, "energy_above_hull_meV_per_atom": 101, "cohesive_energy_eV_per_atom": 4.99, "band_gap_eV": 0.0, "states_at_fermi_level_per_eV_per_atom": 0.58, "unenhanced_sommerfeld_coefficient_mJ_per_K2_per_mol_of_atoms": 1.36, "density_g_per_cm3": 7.83, "volume_Å3_per_atom": 17.23, "magnetic_order": "ferromagnetic", "kind_of_order_is_decided_in_this_method": false, "net_moment_μB_per_formula_unit": 0.45, "dimensions_of_bonding": 3, "is_polar": false, "nearest_neighbours_Å": {"Rh–Ga": 2.55, "Ga–Ge": 2.61, "Zr–Rh": 2.82}, "neighbours": {"Zr": "1 Rh at 2.82 Å, 4 Ge at 2.83 Å, 6 Ga (2 at 3.03 and 4 at 3.15 Å) and 4 Zr at 3.48 Å", "Rh": "6 Ga at 2.55 Å and 3 Zr at 2.82 Å", "Ga": "2 Rh at 2.55 Å, 2 Ge at 2.61 Å, 2 Ga at 2.77 Å and 6 Zr (2 at 3.03 and 4 at 3.15 Å)", "Ge": "3 Ga at 2.61 Å and 6 Zr at 2.83 Å"}, "shortest_distances_of_other_pairs_Å": {"Ge–Ge": 3.87, "Rh–Rh": 3.98}, "lowest_mixture_of_other_formulas": [{"formula": "Zr2Rh3Ga9", "space_group": "Cmcm", "share_of_atoms": 0.444, "formation_energy_eV_per_atom": -0.665, "structure_is_by_analogy": true}, {"formula": "ZrGe", "space_group": "Pnma", "share_of_atoms": 0.318, "formation_energy_eV_per_atom": -0.875, "structure_is_from": "the Materials Project"}, {"formula": "Zr2GaGe", "space_group": "P2_1/m", "share_of_atoms": 0.191, "formation_energy_eV_per_atom": -0.855, "structure_is_from": "Alexandria"}, {"formula": "ZrRhGe", "space_group": "Pnma", "share_of_atoms": 0.048, "formation_energy_eV_per_atom": -1.005, "structure_is_from": "the Materials Project"}], "energy_above_that_mixture_meV_per_atom": 101}, "structure": {"cell": {"a": 6.708, "c": 3.978}, "sites": [["Zr", "3f", 0.4203, 0, 0], ["Rh", "1a", 0, 0, 0], ["Ga", "3g", 0.7613, 0, 0.5], ["Ge", "2d", "1/3", "2/3", 0.5]], "relaxed_in": "r²SCAN", "before_relaxation": {"source": "a calculated one from the Alexandria database", "space_group": "P-62m", "cell": {"a": 6.782, "c": 3.975}, "sites": [["Zr", "3f", 0.4194, 0, 0], ["Rh", "1a", 0, 0, 0], ["Ga", "3g", 0.7597, 0, 0.5], ["Ge", "2d", "1/3", "2/3", 0.5]]}}, "notes_on_the_results": {"notes": ["The formation energy is relative to ω-Zr (lower in r²SCAN than its usual form), fcc Rh, α-Ga and diamond Ge.", "The magnetic order is undecided, since the lowest states are too close to rank with confidence. DFT often gives a metal weak moments that the real one lacks, so this one's may not be real."]}, "run_times": {"relaxation_and_ground_state": ["The learned potential PET-MAD, first guess at the structure, which DFT may not use (9 atoms): 16 s on 4 vCPUs (AMD EPYC).", "r²SCAN single point, 11 runs: from 6 s (9 atoms, 243 k-points, light settings) to 62 s (18 atoms, 135 k-points, spin-polarised, light settings) on 4 vCPUs (AMD EPYC), summing to 3.6 min.", "r²SCAN single point, 3 runs (18 atoms, spin-polarised, light settings): from 34 s (162 k-points) to 38 s (180 k-points) on 16 vCPUs (AMD EPYC), summing to 1.8 min.", "r²SCAN relaxation, 2 runs (9 atoms): 16 s (832 k-points, 5 steps) and 25 s (324 k-points, spin-polarised, 7 steps) on 16 vCPUs (AMD EPYC).", "r²SCAN single point with band energies (9 atoms, 832 k-points, bands at 144 k-points, spin-polarised): 22 s on 16 vCPUs (AMD EPYC).", "Together these used 61 vCPU-minutes."]}}